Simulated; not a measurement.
{"formula": "AgTi4(PO4)6", "space_group": "P-1", "property": "refractive index and optical absorption", "method": {"name": "r²SCAN by independent particles, moved to HSE06's gap, without excitons, local fields, phonons or spin–orbit coupling", "program": "dft", "known_error": "We have no test on magnets, and in our tests on 54 other crystals with direct gaps over 1.2 eV, it missed the refractive index measured below the gap by 3% on average."}, "notes": ["The onsets share the error of HSE06's gap. We have no test on such magnets, and in our tests on 44 magnetic insulators of 3d metals HSE06 missed the measured gap by 0.7 eV on average.", "Coordinates of k are in the reciprocal axes of the conventional cell.", "The remaining notes are on the crystal's structure and ground state.", "r²SCAN can choose the wrong magnetic order, or give one to a crystal that really has none."], "caution": "Some of these results are doubtful; see the notes after them.", "values": {"refractive_index_at_long_wavelengths": 2.04, "electronic_permittivity": 4.16, "refractive_index_at_589_nm": 1.71, "refractive_index_at_589_nm_by_polarisation": {"at 14° from a": 1.62, "at 21° from c": 1.71, "at 32° from b": 1.85}, "birefringence_at_long_wavelengths": 0.232, "birefringence_at_589_nm": 0.228, "abbe_number": null, "onset_of_direct_absorption_at_1_per_μm_eV": 1.37, "onset_above_band_gap_eV": 0.16, "onset_of_direct_absorption_at_10_per_μm_eV": 1.51, "direct_absorption_at_589_nm_per_μm": 9.8, "efficiency_of_an_ideal_solar_cell_0.5_μm_thick_by_direct_absorption_percent": 28.3}, "structure": {"cell": {"a": 8.446, "b": 8.483, "c": 8.655, "alpha": 89.54, "beta": 61.2, "gamma": 60.25}, "sites": [["Ag", "1a", 0, 0, 0], ["Ti", "2i", 0.2789, 0.3641, 0.0812], ["Ti", "2i", 0.2954, 0.8526, 0.5582], ["P", "2i", 0.2189, 0.5341, 0.7525], ["P", "2i", 0.2191, 0.7535, 0.2336], ["P", "2i", 0.4932, 0.969, 0.7554], ["O", "2i", 0.0108, 0.914, 0.2444], ["O", "2i", 0.0247, 0.5317, 0.7894], ["O", "2i", 0.1827, 0.7237, 0.721], ["O", "2i", 0.2074, 0.8168, 0.4069], ["O", "2i", 0.2242, 0.5715, 0.2345], ["O", "2i", 0.2499, 0.5148, 0.9122], ["O", "2i", 0.3359, 0.1962, 0.2228], ["O", "2i", 0.3428, 0.9156, 0.7528], ["O", "2i", 0.3469, 0.1541, 0.9102], ["O", "2i", 0.3792, 0.0079, 0.4326], ["O", "2i", 0.4108, 0.7325, 0.0594], ["O", "2i", 0.4244, 0.3687, 0.576]], "relaxed_in": "r²SCAN", "starting_structure": "a guess, made by putting other elements into another crystal's structure, and relaxing or resizing it with learned potentials"}, "ground_state": {"method": "r²SCAN", "program": "dft", "energy_above_hull_meV_per_atom": 12, "magnetic_order": "ferromagnetic", "kind_of_order_is_decided_in_this_method": false}, "notes_on_the_results": {"notes": ["Every transition is moved up by 0.96 eV, which makes the least direct gap 1.31 eV, as in HSE06. The band gap in HSE06 is 1.21 eV, and without phonons nothing is absorbed between the two.", "The transition across r²SCAN's least direct gap, at a point near k = (0.21, −0.26, 0.52), is forbidden or nearly so: its Kane energy 2|p|²/m is under 0.01 eV. No transition at that point up to 3.0 eV higher has a mean Kane energy of 1 eV.", "Some polarisation reaches 1 per μm at 1.31 eV, and at 1.44 eV all of them do, a spread of 0.13 eV. The first polarisation lies nearly perpendicular to the ab plane and the last at 19° from b, 66° apart.", "Up to 8 eV, the mean ε₂, smoothed, has peaks of 2.2 at 1.6 eV, 0.61 at 2.7 eV and 4.9 at 5.1 eV.", "Light of 589 nm lies above the direct gap, so the index there is the real part of a complex one, which we haven't tested and which can change fast with the wavelength. The mean index rises by 0.0665 from 656 to 486 nm, for an Abbe number of 10.3, which doesn't count, since the crystal absorbs at or near those wavelengths.", "Sunlight (AM1.5G) offers 39.7 mA/cm² above the band gap of 1.21 eV, of which a film 500 nm thick on a mirror, with no reflection at its front, absorbs 33.8 by direct transitions. With only the radiative loss of a perfect absorber with that gap, a film's efficiency would be 28.3%. That is as uncertain as the absorption near the edge.", "The shift exceeds the gap that it corrects, so the strength of the absorption near the edge is uncertain. Where that absorption is strong, the index is uncertain too, even at long wavelengths. In a magnet one shift for all transitions is crude, and those within an ion's own shell, which colour many such crystals, are missing.", "The remaining notes are on the crystal's structure and ground state.", "The crystal's relaxation began in space group R-3 with 35 atoms in the primitive cell, and didn't keep that symmetry.", "Without a U, the gap in r²SCAN of a compound with moments on an open d shell can be several times too narrow."]}, "run_times": {"this_property": ["HSE06 single point with band energies (35 atoms, 3×3×3 k-mesh, bands at 8 k-points, spin-polarised): 88 s on 32 vCPUs (AMD EPYC).", "r²SCAN single point with independent-particle optics, 2 runs (35 atoms, 108 k-points, spin-polarised): 2.4 min (1 k-point for the optics, 60 empty bands) and 67 min (119 empty bands) on 16 vCPUs (AMD EPYC).", "Together these used 19 vCPU-hours."]}}